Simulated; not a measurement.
{"formula": "YAgGe2S6", "space_group": "C2/c", "property": "band gap", "method": {"name": "HSE06, without phonons or spin–orbit coupling, but for the values that name the coupling", "program": "dft", "known_error": "In our tests on 80 compounds of Cu or Ag, HSE06 missed the measured gap by 0.35 eV on average, and was usually too narrow."}, "notes": ["Coordinates of k are in the reciprocal axes of the conventional cell."], "values": {"band_gap_eV": 2.5, "gap_type": "indirect", "valence_top_at": "zone-boundary point k = (1, 0, 0)", "conduction_bottom_at": "Γ", "least_direct_gap_eV": 2.6, "least_direct_gap_at": "zone-boundary point k = (1, 0, 0)", "band_gap_with_spin_orbit_eV": 2.5}, "structure": {"cell": {"a": 12.681, "b": 11.615, "c": 6.563, "beta": 107.02}, "sites": [["Ag", "4e", 0, 0.2192, 0.25], ["Y", "4e", 0, 0.6219, 0.25], ["Ge", "8f", 0.2006, 0.0761, 0.7581], ["S", "8f", 0.1169, 0.4282, 0.1575], ["S", "8f", 0.1308, 0.07, 0.0356], ["S", "8f", 0.1374, 0.2418, 0.6096]], "relaxed_in": "r²SCAN", "starting_structure": "a calculated one from the Alexandria database"}, "ground_state": {"method": "r²SCAN", "program": "dft", "energy_above_hull_meV_per_atom": 56, "band_gap_eV": 1.81, "magnetic_order": "none"}, "notes_on_the_results": {"notes": ["Spin–orbit coupling doesn't change the gap in r²SCAN on this structure, and so is taken not to change HSE06's."]}, "run_times": {"this_property": ["HSE06 single point with band energies (20 atoms, 24 k-points, bands at 5 k-points): 31 s on 16 vCPUs (AMD EPYC).", "r²SCAN+SOC single point with band energies (20 atoms, 24 k-points, with a search for the band edges over many further k-points): 19 s on 16 vCPUs (AMD EPYC).", "Together these used 13 vCPU-minutes.", "Of these, the runs added for a study of the band edges with spin–orbit coupling (methods run: r²SCAN+SOC) used 5.1 vCPU-minutes.", "A calculation may also rest on runs that weren't added for it."]}}